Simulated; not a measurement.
{"material": "amorphous Si₀.₈Al₀.₂N₁.₂₇ on 4H-SiC", "family": "amorphous insulators on GaN and silicon carbide", "design": {"channel": "4H-SiC", "host": "Si", "guest": "Al", "share": 0.2, "nitrogen": 1}, "what": "one periodic stack of amorphous Si₀.₈Al₀.₂N₁.₂₇ and 4H-SiC(0001), with two interfaces", "formula": "Al12C120H24N84Si168", "method": "Quenched from the melt with the learned potential PET-MAD, and partly relaxed in r²SCAN with the channel's inner planes held. The barriers use this stack's line-up, HSE06 edges for the channel, and dielectric-dependent PBE0 edges for the vibrating glass. The channel is two mirrored halves, whose backs are capped with hydrogen and face each other across a gap.", "check_against_measurements": {"summary": "Barriers for holes were compared with 18 photoemission values from three groups, mostly of simple oxides on GaN. A change of insulator within one group's values was 0.63 eV off, against 1.03 eV for predicting no change, but among the metal oxides alone it was hardly better than predicting no change. Barriers for electrons failed the same check (1.6 eV off, no better than no change), and oxynitrides, the interface's own dipole and the other properties are unchecked.", "properties": {"barrier for holes": {"bar": "missed, with an error in a change of 0.63 eV, where 0.5 was allowed and predicting no change gives 1.03", "least_change_taken_as_resolved": "0.65 eV"}}, "failed": {"barrier for electrons": "an error in a change of 1.63 eV, against a bar of 0.50 and 1.60 for predicting no change"}}, "known_limit": "Against 12 measured cases on GaN and SiC, ten of this method's conduction edges were within about 0.8 eV, as often high as low. MgO's was about 3 eV too low, and that of an oxide of Al and Ti 1.5 eV too high. So a change in the barrier for electrons between insulators was no better than predicting none.", "caveats": ["By our own rule, a cell is partly crystallised if its cations' strongest Bragg peak is over half a perfect crystal's. Glassy ones have 0.15 to 0.4 of it, and some lie between.", "The hybrid's gaps of these glasses can miss those of real films by about 2 eV either way. Silica's is 9.9 eV against a measured 8.9 (Afanas'ev and Stesmans, 2000), and MgO's barriers on GaN are 2.3 eV for holes and 0.1 for electrons, against a measured 1.2 and 2.8 (Supardan and colleagues, 2019)."], "quench_ps": 13.8, "partly_crystallised": false, "strongest_bragg_peak_of_the_cations": 0.163, "barriers_ev": {"electrons": 1.677, "holes": 0.089}, "r2scan_gap_at_one_k_point_ev": 1.309, "largest_force_left_ev_angstrom": 0.078, "structure_from_learned_potential": {"lattice_angstrom": [[9.228, 5.328, 0.0], [-9.228, 5.328, 0.0], [0.0, 0.0, 46.988]], "sites_fractional": [["Si", 0.9875, 0.4974, 0.5862], ["Si", 0.1655, 0.8385, 0.585], ["Si", 0.9986, 0.0039, 0.5826], ["Si", 0.1677, 0.3392, 0.585], ["Si", 0.3308, 0.6615, 0.5849], ["Si", 0.3325, 0.1678, 0.5822], ["Si", 0.5021, 0.501, 0.5818], ["Si", 0.6648, 0.8347, 0.5823], ["Si", 0.4945, 0.9966, 0.5829], ["Si", 0.6602, 0.3295, 0.5813], ["Si", 0.8294, 0.6707, 0.5834], ["Si", 0.828, 0.1634, 0.5814], ["C", 0.1623, 0.6655, 0.5731], ["C", 0.3313, 0.001, 0.5696], ["C", 0.1658, 0.1705, 0.5706], ["C", 0.332, 0.4997, 0.5701], ["C", 0.496, 0.8306, 0.5702], ["C", 0.4959, 0.3321, 0.5686], ["C", 0.6645, 0.6698, 0.5688], ["C", 0.8315, 0.999, 0.5693], ["C", 0.6622, 0.1633, 0.5687], ["C", 0.8277, 0.5014, 0.5699], ["C", 0.9994, 0.8359, 0.5702], ["C", 0.9982, 0.3351, 0.5712], ["Si", 0.1654, 0.6661, 0.531], ["Si", 0.333, 0.0001, 0.5295], ["Si", 0.1666, 0.1677, 0.5297], ["Si", 0.3327, 0.5, 0.5298], ["Si", 0.499, 0.8323, 0.5297], ["Si", 0.4993, 0.333, 0.5289], ["Si", 0.6664, 0.6673, 0.5291], ["Si", 0.833, 0.9994, 0.5291], ["Si", 0.6657, 0.1659, 0.529], ["Si", 0.8329, 0.5006, 0.5299], ["Si", 0.0002, 0.8337, 0.5298], ["Si", 0.0002, 0.3344, 0.5303], ["C", 0.1667, 0.5, 0.5163], ["C", 0.3333, 0.8333, 0.5163], ["C", 0.1667, 1.0, 0.5163], ["C", 0.3333, 0.3333, 0.5163], ["C", 0.5, 0.6667, 0.5163], ["C", 0.5, 0.1667, 0.5163], ["C", 0.6667, 0.5, 0.5163], ["C", 0.8333, 0.8333, 0.5163], ["C", 0.6667, 1.0, 0.5163], ["C", 0.8333, 0.3333, 0.5163], ["C", 0.0, 0.6667, 0.5163], ["C", 0.0, 0.1667, 0.5163], ["Si", 0.1667, 0.5, 0.476], ["Si", 0.3333, 0.8333, 0.476], ["Si", 0.1667, 1.0, 0.476], ["Si", 0.3333, 0.3333, 0.476], ["Si", 0.5, 0.6667, 0.476], ["Si", 0.5, 0.1667, 0.476], ["Si", 0.6667, 0.5, 0.476], ["Si", 0.8333, 0.8333, 0.476], ["Si", 0.6667, 1.0, 0.476], ["Si", 0.8333, 0.3333, 0.476], ["Si", 0.0, 0.6667, 0.476], ["Si", 0.0, 0.1667, 0.476], ["C", 0.1667, 0.6667, 0.4626], ["C", 0.3333, 0.0, 0.4626], ["C", 0.1667, 0.1667, 0.4626], ["C", 0.3333, 0.5, 0.4626], ["C", 0.5, 0.8333, 0.4626], ["C", 0.5, 0.3333, 0.4626], ["C", 0.6667, 0.6667, 0.4626], ["C", 0.8333, 0.0, 0.4626], ["C", 0.6667, 0.1667, 0.4626], ["C", 0.8333, 0.5, 0.4626], ["C", 0.0, 0.8333, 0.4626], ["C", 0.0, 0.3333, 0.4626], ["Si", 0.1667, 0.6667, 0.4224], ["Si", 0.3333, 0.0, 0.4224], ["Si", 0.1667, 0.1667, 0.4224], ["Si", 0.3333, 0.5, 0.4224], ["Si", 0.5, 0.8333, 0.4224], ["Si", 0.5, 0.3333, 0.4224], ["Si", 0.6667, 0.6667, 0.4224], ["Si", 0.8333, 0.0, 0.4224], ["Si", 0.6667, 0.1667, 0.4224], ["Si", 0.8333, 0.5, 0.4224], ["Si", 0.0, 0.8333, 0.4224], ["Si", 0.0, 0.3333, 0.4224], ["C", 1.0, 0.5, 0.4092], ["C", 0.1667, 0.8333, 0.4092], ["C", 0.0, 0.0, 0.4092], ["C", 0.1667, 0.3333, 0.4092], ["C", 0.3333, 0.6667, 0.4092], ["C", 0.3333, 0.1667, 0.4092], ["C", 0.5, 0.5, 0.4092], ["C", 0.6667, 0.8333, 0.4092], ["C", 0.5, 1.0, 0.4092], ["C", 0.6667, 0.3333, 0.4092], ["C", 0.8333, 0.6667, 0.4092], ["C", 0.8333, 0.1667, 0.4092], ["Si", 1.0, 0.5, 0.3689], ["Si", 0.1667, 0.8333, 0.3689], ["Si", 0.0, 0.0, 0.3689], ["Si", 0.1667, 0.3333, 0.3689], ["Si", 0.3333, 0.6667, 0.3689], ["Si", 0.3333, 0.1667, 0.3689], ["Si", 0.5, 0.5, 0.3689], ["Si", 0.6667, 0.8333, 0.3689], ["Si", 0.5, 1.0, 0.3689], ["Si", 0.6667, 0.3333, 0.3689], ["Si", 0.8333, 0.6667, 0.3689], ["Si", 0.8333, 0.1667, 0.3689], ["C", 0.1667, 0.6667, 0.3555], ["C", 0.3333, 0.0, 0.3555], ["C", 0.1667, 0.1667, 0.3555], ["C", 0.3333, 0.5, 0.3555], ["C", 0.5, 0.8333, 0.3555], ["C", 0.5, 0.3333, 0.3555], ["C", 0.6667, 0.6667, 0.3555], ["C", 0.8333, 0.0, 0.3555], ["C", 0.6667, 0.1667, 0.3555], ["C", 0.8333, 0.5, 0.3555], ["C", 0.0, 0.8333, 0.3555], ["C", 0.0, 0.3333, 0.3555], ["H", 0.1667, 0.6667, 0.3327], ["H", 0.3333, 0.0, 0.3327], ["H", 0.1667, 0.1667, 0.3327], ["H", 0.3333, 0.5, 0.3327], ["H", 0.5, 0.8333, 0.3327], ["H", 0.5, 0.3333, 0.3327], ["H", 0.6667, 0.6667, 0.3327], ["H", 0.8333, 0.0, 0.3327], ["H", 0.6667, 0.1667, 0.3327], ["H", 0.8333, 0.5, 0.3327], ["H", 0.0, 0.8333, 0.3327], ["H", 0.0, 0.3333, 0.3327], ["Si", 0.0058, 0.5047, 0.9977], ["Si", 0.1734, 0.8472, 0.9999], ["Si", 0.9994, 0.0006, 0.0], ["Si", 0.1686, 0.3394, 0.9984], ["Si", 0.3386, 0.6748, 0.999], ["Si", 0.3372, 0.1816, 0.0022], ["Si", 0.5041, 0.5061, 0.0008], ["Si", 0.6698, 0.8369, 0.0013], ["Si", 0.498, 0.0098, 0.9993], ["Si", 0.674, 0.3342, 0.9978], ["Si", 0.8373, 0.6653, 0.0], ["Si", 0.8297, 0.164, 0.9972], ["C", 0.171, 0.6745, 0.0116], ["C", 0.3359, 0.0101, 0.014], ["C", 0.165, 0.1712, 0.0133], ["C", 0.3351, 0.5059, 0.0136], ["C", 0.5018, 0.8414, 0.0126], ["C", 0.509, 0.3414, 0.0134], ["C", 0.6712, 0.67, 0.0137], ["C", 0.8357, 0.0043, 0.0134], ["C", 0.6676, 0.168, 0.0125], ["C", 0.8369, 0.4999, 0.0129], ["C", 0.0022, 0.8357, 0.0136], ["C", 0.9991, 0.3342, 0.0112], ["Si", 0.1672, 0.6676, 0.0528], ["Si", 0.3338, 0.0014, 0.054], ["Si", 0.1658, 0.1676, 0.0535], ["Si", 0.3332, 0.5011, 0.0534], ["Si", 0.5, 0.8348, 0.0533], ["Si", 0.5025, 0.3351, 0.0536], ["Si", 0.6675, 0.6669, 0.0537], ["Si", 0.834, 0.0013, 0.0535], ["Si", 0.667, 0.1669, 0.0531], ["Si", 0.8338, 0.4994, 0.0531], ["Si", 0.0003, 0.8335, 0.0536], ["Si", 0.9995, 0.3331, 0.0524], ["C", 0.1667, 0.5, 0.0669], ["C", 0.3333, 0.8333, 0.0669], ["C", 0.1667, 1.0, 0.0669], ["C", 0.3333, 0.3333, 0.0669], ["C", 0.5, 0.6667, 0.0669], ["C", 0.5, 0.1667, 0.0669], ["C", 0.6667, 0.5, 0.0669], ["C", 0.8333, 0.8333, 0.0669], ["C", 0.6667, 1.0, 0.0669], ["C", 0.8333, 0.3333, 0.0669], ["C", 0.0, 0.6667, 0.0669], ["C", 0.0, 0.1667, 0.0669], ["Si", 0.1667, 0.5, 0.1072], ["Si", 0.3333, 0.8333, 0.1072], ["Si", 0.1667, 1.0, 0.1072], ["Si", 0.3333, 0.3333, 0.1072], ["Si", 0.5, 0.6667, 0.1072], ["Si", 0.5, 0.1667, 0.1072], ["Si", 0.6667, 0.5, 0.1072], ["Si", 0.8333, 0.8333, 0.1072], ["Si", 0.6667, 1.0, 0.1072], ["Si", 0.8333, 0.3333, 0.1072], ["Si", 0.0, 0.6667, 0.1072], ["Si", 0.0, 0.1667, 0.1072], ["C", 0.1667, 0.6667, 0.1206], ["C", 0.3333, 0.0, 0.1206], ["C", 0.1667, 0.1667, 0.1206], ["C", 0.3333, 0.5, 0.1206], ["C", 0.5, 0.8333, 0.1206], ["C", 0.5, 0.3333, 0.1206], ["C", 0.6667, 0.6667, 0.1206], ["C", 0.8333, 0.0, 0.1206], ["C", 0.6667, 0.1667, 0.1206], ["C", 0.8333, 0.5, 0.1206], ["C", 0.0, 0.8333, 0.1206], ["C", 0.0, 0.3333, 0.1206], ["Si", 0.1667, 0.6667, 0.1608], ["Si", 0.3333, 0.0, 0.1608], ["Si", 0.1667, 0.1667, 0.1608], ["Si", 0.3333, 0.5, 0.1608], ["Si", 0.5, 0.8333, 0.1608], ["Si", 0.5, 0.3333, 0.1608], ["Si", 0.6667, 0.6667, 0.1608], ["Si", 0.8333, 0.0, 0.1608], ["Si", 0.6667, 0.1667, 0.1608], ["Si", 0.8333, 0.5, 0.1608], ["Si", 0.0, 0.8333, 0.1608], ["Si", 0.0, 0.3333, 0.1608], ["C", 1.0, 0.5, 0.174], ["C", 0.1667, 0.8333, 0.174], ["C", 0.0, 0.0, 0.174], ["C", 0.1667, 0.3333, 0.174], ["C", 0.3333, 0.6667, 0.174], ["C", 0.3333, 0.1667, 0.174], ["C", 0.5, 0.5, 0.174], ["C", 0.6667, 0.8333, 0.174], ["C", 0.5, 1.0, 0.174], ["C", 0.6667, 0.3333, 0.174], ["C", 0.8333, 0.6667, 0.174], ["C", 0.8333, 0.1667, 0.174], ["Si", 1.0, 0.5, 0.2143], ["Si", 0.1667, 0.8333, 0.2143], ["Si", 0.0, 0.0, 0.2143], ["Si", 0.1667, 0.3333, 0.2143], ["Si", 0.3333, 0.6667, 0.2143], ["Si", 0.3333, 0.1667, 0.2143], ["Si", 0.5, 0.5, 0.2143], ["Si", 0.6667, 0.8333, 0.2143], ["Si", 0.5, 1.0, 0.2143], ["Si", 0.6667, 0.3333, 0.2143], ["Si", 0.8333, 0.6667, 0.2143], ["Si", 0.8333, 0.1667, 0.2143], ["C", 0.1667, 0.6667, 0.2278], ["C", 0.3333, 0.0, 0.2278], ["C", 0.1667, 0.1667, 0.2278], ["C", 0.3333, 0.5, 0.2278], ["C", 0.5, 0.8333, 0.2278], ["C", 0.5, 0.3333, 0.2278], ["C", 0.6667, 0.6667, 0.2278], ["C", 0.8333, 0.0, 0.2278], ["C", 0.6667, 0.1667, 0.2278], ["C", 0.8333, 0.5, 0.2278], ["C", 0.0, 0.8333, 0.2278], ["C", 0.0, 0.3333, 0.2278], ["H", 0.1667, 0.6667, 0.2505], ["H", 0.3333, 0.0, 0.2505], ["H", 0.1667, 0.1667, 0.2505], ["H", 0.3333, 0.5, 0.2505], ["H", 0.5, 0.8333, 0.2505], ["H", 0.5, 0.3333, 0.2505], ["H", 0.6667, 0.6667, 0.2505], ["H", 0.8333, 0.0, 0.2505], ["H", 0.6667, 0.1667, 0.2505], ["H", 0.8333, 0.5, 0.2505], ["H", 0.0, 0.8333, 0.2505], ["H", 0.0, 0.3333, 0.2505], ["N", 0.4998, 0.2651, 0.8123], ["N", 0.0501, 0.0378, 0.7203], ["N", 0.8267, 0.7007, 0.6192], ["N", 0.1829, 0.89, 0.9627], ["N", 0.1885, 0.3447, 0.6231], ["Si", 0.3412, 0.3532, 0.9506], ["Si", 0.5453, 0.2464, 0.8479], ["N", 0.7045, 0.3275, 0.961], ["N", 0.472, 0.0734, 0.862], ["N", 0.8733, 0.065, 0.6708], ["N", 0.6412, 0.3015, 0.6176], ["Si", 0.0041, 0.0352, 0.6862], ["Si", 0.3886, 0.6131, 0.8408], ["N", 0.3425, 0.207, 0.9657], ["N", 0.8682, 0.7234, 0.7287], ["Si", 0.5277, 0.7003, 0.687], ["N", 0.1878, 0.7348, 0.767], ["Si", 0.6331, 0.2908, 0.7856], ["Si", 0.9183, 0.6542, 0.8936], ["Si", 0.2331, 0.7837, 0.7317], ["N", 0.8224, 0.9418, 0.9133], ["N", 0.5336, 0.6859, 0.9158], ["N", 0.9407, 0.4632, 0.6215], ["N", 0.9841, 0.8747, 0.6731], ["N", 0.7347, 0.4798, 0.7774], ["Si", 0.3899, 0.5336, 0.9005], ["Si", 0.822, 0.9731, 0.9491], ["Al", 0.9301, 0.8906, 0.8899], ["Si", 0.6647, 0.6665, 0.6337], ["Si", 0.8513, 0.4915, 0.949], ["N", 0.7515, 0.3246, 0.8521], ["N", 0.2531, 0.6484, 0.8507], ["Si", 0.7243, 0.5959, 0.7492], ["Si", 0.2442, 0.602, 0.7609], ["N", 0.5647, 0.9531, 0.9198], ["N", 0.8415, 0.4959, 0.912], ["Si", 0.5663, 0.0434, 0.7393], ["N", 0.0409, 0.6409, 0.8721], ["N", 0.645, 0.9398, 0.8706], ["Si", 0.8379, 0.0268, 0.636], ["Si", 0.0131, 0.8899, 0.7398], ["Al", 0.9935, 0.8399, 0.6362], ["N", 0.3387, 0.4582, 0.8168], ["N", 0.2181, 0.6178, 0.724], ["N", 0.6292, 0.9638, 0.7626], ["N", 0.0117, 0.8099, 0.9163], ["N", 0.4144, 0.6569, 0.7689], ["N", 0.6631, 0.8399, 0.6217], ["Si", 0.7332, 0.3579, 0.8893], ["N", 0.0, 0.0268, 0.6209], ["Si", 0.1188, 0.6952, 0.8389], ["N", 0.5223, 0.3588, 0.6675], ["Si", 0.7976, 0.5734, 0.8088], ["Si", 0.9525, 0.4925, 0.6592], ["Si", 0.5216, 0.6756, 0.9518], ["N", 0.3597, 0.2146, 0.7157], ["N", 0.6282, 0.4662, 0.7235], ["Al", 0.9997, 0.0438, 0.7922], ["N", 0.7985, 0.121, 0.96], ["N", 0.8229, 0.0023, 0.811], ["Al", 0.6739, 0.9016, 0.8347], ["N", 0.1247, 0.5277, 0.6658], ["Si", 0.1882, 0.9167, 0.9007], ["Si", 0.7888, 0.2918, 0.6312], ["Si", 0.774, 0.0778, 0.784], ["N", 0.3509, 0.6549, 0.6222], ["N", 0.3199, 0.0884, 0.9139], ["Si", 0.9612, 0.7418, 0.6967], ["Si", 0.2, 0.6505, 0.8861], ["Al", 0.8322, 0.1941, 0.6914], ["N", 0.8647, 0.6572, 0.9633], ["Si", 0.5756, 0.0407, 0.8863], ["N", 0.0452, 0.903, 0.7756], ["N", 0.6643, 0.5698, 0.8272], ["N", 0.4641, 0.9642, 0.6195], ["Si", 0.8549, 0.3003, 0.8272], ["Si", 0.331, 0.0614, 0.9503], ["Si", 0.6618, 0.1461, 0.9428], ["Si", 0.6335, 0.5654, 0.8629], ["N", 0.9784, 0.6412, 0.8124], ["N", 0.6797, 0.2012, 0.9064], ["Al", 0.3885, 0.845, 0.9374], ["N", 0.0245, 0.3525, 0.826], ["N", 0.3371, 0.1739, 0.6212], ["Si", 0.4798, 0.9639, 0.69], ["Si", 0.332, 0.9938, 0.6362], ["Si", 0.6445, 0.8651, 0.9032], ["Al", 0.2408, 0.0366, 0.699], ["N", 0.2106, 0.8648, 0.8222], ["N", 0.6443, 0.0937, 0.7056], ["N", 0.1123, 0.9507, 0.8719], ["N", 0.3598, 0.0038, 0.6715], ["Si", 0.3382, 0.2875, 0.8219], ["Si", 0.0, 0.8267, 0.9521], ["Si", 0.3871, 0.2538, 0.8919], ["Si", 0.1728, 0.1813, 0.6349], ["N", 0.2682, 0.8108, 0.9052], ["Si", 0.4861, 0.8257, 0.6342], ["N", 0.4939, 0.5107, 0.9639], ["Si", 0.0334, 0.2867, 0.7472], ["N", 0.5803, 0.3745, 0.8782], ["N", 0.3559, 0.6821, 0.9607], ["Si", 0.575, 0.774, 0.7527], ["N", 0.6443, 0.6615, 0.6689], ["N", 0.1284, 0.8431, 0.7158], ["N", 0.5323, 0.5009, 0.6176], ["N", 0.3607, 0.3674, 0.9138], ["N", 0.7946, 0.6929, 0.8784], ["N", 0.1729, 0.2005, 0.8045], ["N", 0.8065, 0.1485, 0.6178], ["N", 0.4768, 0.0329, 0.961], ["Si", 0.1699, 0.4897, 0.6987], ["Al", 0.5219, 0.6165, 0.7964], ["Si", 0.1111, 0.799, 0.7915], ["N", 0.971, 0.9682, 0.9632], ["N", 0.1401, 0.4202, 0.7702], ["N", 0.4902, 0.8276, 0.6699], ["N", 0.0248, 0.3229, 0.7125], ["N", 0.0131, 0.5078, 0.9604], ["N", 0.2285, 0.533, 0.9062], ["N", 0.6679, 0.6923, 0.769], ["Al", 0.6794, 0.5137, 0.6849], ["N", 0.9317, 0.1363, 0.7648], ["Al", 0.1711, 0.5045, 0.945], ["N", 0.331, 0.4974, 0.6803], ["Si", 0.5168, 0.3409, 0.633], ["N", 0.6684, 0.8257, 0.9648], ["Si", 0.2502, 0.5051, 0.6458], ["Al", 0.2715, 0.0128, 0.8484], ["N", 0.8883, 0.587, 0.6776], ["N", 0.189, 0.3559, 0.9617], ["Si", 0.5188, 0.2899, 0.7302], ["N", 0.7421, 0.2198, 0.7981], ["N", 0.5796, 0.7616, 0.7183], ["N", 0.4642, 0.5576, 0.8674], ["N", 0.5261, 0.7424, 0.8227], ["Al", 0.3548, 0.3266, 0.6859], ["N", 0.1671, 0.8694, 0.6213], ["N", 0.8218, 0.3157, 0.6657], ["N", 0.1789, 0.1651, 0.6705], ["N", 0.565, 0.1987, 0.7539], ["N", 0.4016, 0.9229, 0.724], ["Si", 0.1525, 0.3549, 0.8049], ["N", 0.3402, 0.2187, 0.8551]]}, "structure_after_r2scan": {"lattice_angstrom": [[9.228, 5.328, 0.0], [-9.228, 5.328, 0.0], [0.0, 0.0, 46.988]], "sites_fractional": [["Si", 0.9874, 0.4946, 0.5864], ["Si", 0.1657, 0.8363, 0.5851], ["Si", 0.9988, 0.002, 0.5828], ["Si", 0.168, 0.3372, 0.5851], ["Si", 0.3307, 0.6592, 0.5851], ["Si", 0.333, 0.1656, 0.5824], ["Si", 0.5025, 0.4988, 0.5821], ["Si", 0.6645, 0.8324, 0.5825], ["Si", 0.495, 0.9946, 0.5832], ["Si", 0.6608, 0.3278, 0.5815], ["Si", 0.8297, 0.6687, 0.5835], ["Si", 0.8282, 0.1614, 0.5817], ["C", 0.1626, 0.6637, 0.5733], ["C", 0.3319, 0.9994, 0.5697], ["C", 0.1661, 0.1685, 0.5707], ["C", 0.3326, 0.4979, 0.5702], ["C", 0.4963, 0.8289, 0.5703], ["C", 0.4962, 0.3302, 0.5687], ["C", 0.6647, 0.6679, 0.5689], ["C", 0.8315, 0.9971, 0.5694], ["C", 0.6629, 0.1619, 0.5688], ["C", 0.8282, 0.4998, 0.57], ["C", 0.9997, 0.8343, 0.5702], ["C", 0.9985, 0.3329, 0.5712], ["Si", 0.1654, 0.6657, 0.5311], ["Si", 0.3332, 0.9999, 0.5296], ["Si", 0.1667, 0.1674, 0.5298], ["Si", 0.3328, 0.4996, 0.5299], ["Si", 0.4991, 0.832, 0.5298], ["Si", 0.4992, 0.3326, 0.529], ["Si", 0.6663, 0.667, 0.5292], ["Si", 0.8329, 0.999, 0.5292], ["Si", 0.6657, 0.1656, 0.5292], ["Si", 0.8328, 0.5003, 0.53], ["Si", 0.0001, 0.8333, 0.5299], ["Si", 0.0003, 0.334, 0.5304], ["C", 0.1667, 0.5, 0.5163], ["C", 0.3333, 0.8333, 0.5163], ["C", 0.1667, 1.0, 0.5163], ["C", 0.3333, 0.3333, 0.5163], ["C", 0.5, 0.6667, 0.5163], ["C", 0.5, 0.1667, 0.5163], ["C", 0.6667, 0.5, 0.5163], ["C", 0.8333, 0.8333, 0.5163], ["C", 0.6667, 1.0, 0.5163], ["C", 0.8333, 0.3333, 0.5163], ["C", 0.0, 0.6667, 0.5163], ["C", 0.0, 0.1667, 0.5163], ["Si", 0.1667, 0.5, 0.476], ["Si", 0.3333, 0.8333, 0.476], ["Si", 0.1667, 1.0, 0.476], ["Si", 0.3333, 0.3333, 0.476], ["Si", 0.5, 0.6667, 0.476], ["Si", 0.5, 0.1667, 0.476], ["Si", 0.6667, 0.5, 0.476], ["Si", 0.8333, 0.8333, 0.476], ["Si", 0.6667, 1.0, 0.476], ["Si", 0.8333, 0.3333, 0.476], ["Si", 0.0, 0.6667, 0.476], ["Si", 0.0, 0.1667, 0.476], ["C", 0.1667, 0.6667, 0.4626], ["C", 0.3333, 0.0, 0.4626], ["C", 0.1667, 0.1667, 0.4626], ["C", 0.3333, 0.5, 0.4626], ["C", 0.5, 0.8333, 0.4626], ["C", 0.5, 0.3333, 0.4626], ["C", 0.6667, 0.6667, 0.4626], ["C", 0.8333, 0.0, 0.4626], ["C", 0.6667, 0.1667, 0.4626], ["C", 0.8333, 0.5, 0.4626], ["C", 0.0, 0.8333, 0.4626], ["C", 0.0, 0.3333, 0.4626], ["Si", 0.1667, 0.6667, 0.4224], ["Si", 0.3333, 0.0, 0.4224], ["Si", 0.1667, 0.1667, 0.4224], ["Si", 0.3333, 0.5, 0.4224], ["Si", 0.5, 0.8333, 0.4224], ["Si", 0.5, 0.3333, 0.4224], ["Si", 0.6667, 0.6667, 0.4224], ["Si", 0.8333, 0.0, 0.4224], ["Si", 0.6667, 0.1667, 0.4224], ["Si", 0.8333, 0.5, 0.4224], ["Si", 0.0, 0.8333, 0.4224], ["Si", 0.0, 0.3333, 0.4224], ["C", 1.0, 0.5, 0.4092], ["C", 0.1667, 0.8333, 0.4092], ["C", 0.0, 0.0, 0.4092], ["C", 0.1667, 0.3333, 0.4092], ["C", 0.3333, 0.6667, 0.4092], ["C", 0.3333, 0.1667, 0.4092], ["C", 0.5, 0.5, 0.4092], ["C", 0.6667, 0.8333, 0.4092], ["C", 0.5, 1.0, 0.4092], ["C", 0.6667, 0.3333, 0.4092], ["C", 0.8333, 0.6667, 0.4092], ["C", 0.8333, 0.1667, 0.4092], ["Si", 1.0, 0.5, 0.3689], ["Si", 0.1667, 0.8333, 0.3689], ["Si", 0.0, 0.0, 0.3689], ["Si", 0.1667, 0.3333, 0.3689], ["Si", 0.3333, 0.6667, 0.3689], ["Si", 0.3333, 0.1667, 0.3689], ["Si", 0.5, 0.5, 0.3689], ["Si", 0.6667, 0.8333, 0.3689], ["Si", 0.5, 1.0, 0.3689], ["Si", 0.6667, 0.3333, 0.3689], ["Si", 0.8333, 0.6667, 0.3689], ["Si", 0.8333, 0.1667, 0.3689], ["C", 0.1667, 0.6667, 0.3555], ["C", 0.3333, 0.0, 0.3555], ["C", 0.1667, 0.1667, 0.3555], ["C", 0.3333, 0.5, 0.3555], ["C", 0.5, 0.8333, 0.3555], ["C", 0.5, 0.3333, 0.3555], ["C", 0.6667, 0.6667, 0.3555], ["C", 0.8333, 0.0, 0.3555], ["C", 0.6667, 0.1667, 0.3555], ["C", 0.8333, 0.5, 0.3555], ["C", 0.0, 0.8333, 0.3555], ["C", 0.0, 0.3333, 0.3555], ["H", 0.1667, 0.6667, 0.3327], ["H", 0.3333, 0.0, 0.3327], ["H", 0.1667, 0.1667, 0.3327], ["H", 0.3333, 0.5, 0.3327], ["H", 0.5, 0.8333, 0.3327], ["H", 0.5, 0.3333, 0.3327], ["H", 0.6667, 0.6667, 0.3327], ["H", 0.8333, 0.0, 0.3327], ["H", 0.6667, 0.1667, 0.3327], ["H", 0.8333, 0.5, 0.3327], ["H", 0.0, 0.8333, 0.3327], ["H", 0.0, 0.3333, 0.3327], ["Si", 0.0057, 0.5013, 0.998], ["Si", 0.1727, 0.8437, 0.0001], ["Si", 0.9985, 0.9966, 0.0002], ["Si", 0.1685, 0.3358, 0.9987], ["Si", 0.3384, 0.6712, 0.9993], ["Si", 0.3364, 0.1775, 0.0024], ["Si", 0.5029, 0.5022, 0.0012], ["Si", 0.6691, 0.8332, 0.0015], ["Si", 0.4976, 0.006, 0.9995], ["Si", 0.6736, 0.3307, 0.9979], ["Si", 0.837, 0.6616, 0.0001], ["Si", 0.8291, 0.1603, 0.9974], ["C", 0.1709, 0.6717, 0.0117], ["C", 0.3357, 0.0068, 0.0142], ["C", 0.1645, 0.1676, 0.0134], ["C", 0.3345, 0.5028, 0.0139], ["C", 0.5016, 0.8384, 0.0128], ["C", 0.5082, 0.338, 0.0136], ["C", 0.6708, 0.6667, 0.0138], ["C", 0.8351, 0.001, 0.0136], ["C", 0.6672, 0.1649, 0.0127], ["C", 0.8367, 0.4969, 0.0131], ["C", 0.0017, 0.8325, 0.0138], ["C", 0.9988, 0.3312, 0.0113], ["Si", 0.1671, 0.6672, 0.0529], ["Si", 0.3338, 0.001, 0.054], ["Si", 0.1655, 0.1668, 0.0535], ["Si", 0.333, 0.5006, 0.0535], ["Si", 0.5, 0.8344, 0.0533], ["Si", 0.5025, 0.3346, 0.0536], ["Si", 0.6675, 0.6662, 0.0537], ["Si", 0.8339, 0.0007, 0.0535], ["Si", 0.6668, 0.1663, 0.0531], ["Si", 0.8336, 0.4988, 0.0532], ["Si", 0.0002, 0.8329, 0.0537], ["Si", 0.9993, 0.3324, 0.0525], ["C", 0.1667, 0.5, 0.0669], ["C", 0.3333, 0.8333, 0.0669], ["C", 0.1667, 1.0, 0.0669], ["C", 0.3333, 0.3333, 0.0669], ["C", 0.5, 0.6667, 0.0669], ["C", 0.5, 0.1667, 0.0669], ["C", 0.6667, 0.5, 0.0669], ["C", 0.8333, 0.8333, 0.0669], ["C", 0.6667, 1.0, 0.0669], ["C", 0.8333, 0.3333, 0.0669], ["C", 0.0, 0.6667, 0.0669], ["C", 0.0, 0.1667, 0.0669], ["Si", 0.1667, 0.5, 0.1072], ["Si", 0.3333, 0.8333, 0.1072], ["Si", 0.1667, 1.0, 0.1072], ["Si", 0.3333, 0.3333, 0.1072], ["Si", 0.5, 0.6667, 0.1072], ["Si", 0.5, 0.1667, 0.1072], ["Si", 0.6667, 0.5, 0.1072], ["Si", 0.8333, 0.8333, 0.1072], ["Si", 0.6667, 1.0, 0.1072], ["Si", 0.8333, 0.3333, 0.1072], ["Si", 0.0, 0.6667, 0.1072], ["Si", 0.0, 0.1667, 0.1072], ["C", 0.1667, 0.6667, 0.1206], ["C", 0.3333, 0.0, 0.1206], ["C", 0.1667, 0.1667, 0.1206], ["C", 0.3333, 0.5, 0.1206], ["C", 0.5, 0.8333, 0.1206], ["C", 0.5, 0.3333, 0.1206], ["C", 0.6667, 0.6667, 0.1206], ["C", 0.8333, 0.0, 0.1206], ["C", 0.6667, 0.1667, 0.1206], ["C", 0.8333, 0.5, 0.1206], ["C", 0.0, 0.8333, 0.1206], ["C", 0.0, 0.3333, 0.1206], ["Si", 0.1667, 0.6667, 0.1608], ["Si", 0.3333, 0.0, 0.1608], ["Si", 0.1667, 0.1667, 0.1608], ["Si", 0.3333, 0.5, 0.1608], ["Si", 0.5, 0.8333, 0.1608], ["Si", 0.5, 0.3333, 0.1608], ["Si", 0.6667, 0.6667, 0.1608], ["Si", 0.8333, 0.0, 0.1608], ["Si", 0.6667, 0.1667, 0.1608], ["Si", 0.8333, 0.5, 0.1608], ["Si", 0.0, 0.8333, 0.1608], ["Si", 0.0, 0.3333, 0.1608], ["C", 1.0, 0.5, 0.174], ["C", 0.1667, 0.8333, 0.174], ["C", 0.0, 0.0, 0.174], ["C", 0.1667, 0.3333, 0.174], ["C", 0.3333, 0.6667, 0.174], ["C", 0.3333, 0.1667, 0.174], ["C", 0.5, 0.5, 0.174], ["C", 0.6667, 0.8333, 0.174], ["C", 0.5, 1.0, 0.174], ["C", 0.6667, 0.3333, 0.174], ["C", 0.8333, 0.6667, 0.174], ["C", 0.8333, 0.1667, 0.174], ["Si", 1.0, 0.5, 0.2143], ["Si", 0.1667, 0.8333, 0.2143], ["Si", 0.0, 0.0, 0.2143], ["Si", 0.1667, 0.3333, 0.2143], ["Si", 0.3333, 0.6667, 0.2143], ["Si", 0.3333, 0.1667, 0.2143], ["Si", 0.5, 0.5, 0.2143], ["Si", 0.6667, 0.8333, 0.2143], ["Si", 0.5, 1.0, 0.2143], ["Si", 0.6667, 0.3333, 0.2143], ["Si", 0.8333, 0.6667, 0.2143], ["Si", 0.8333, 0.1667, 0.2143], ["C", 0.1667, 0.6667, 0.2278], ["C", 0.3333, 0.0, 0.2278], ["C", 0.1667, 0.1667, 0.2278], ["C", 0.3333, 0.5, 0.2278], ["C", 0.5, 0.8333, 0.2278], ["C", 0.5, 0.3333, 0.2278], ["C", 0.6667, 0.6667, 0.2278], ["C", 0.8333, 0.0, 0.2278], ["C", 0.6667, 0.1667, 0.2278], ["C", 0.8333, 0.5, 0.2278], ["C", 0.0, 0.8333, 0.2278], ["C", 0.0, 0.3333, 0.2278], ["H", 0.1667, 0.6667, 0.2505], ["H", 0.3333, 0.0, 0.2505], ["H", 0.1667, 0.1667, 0.2505], ["H", 0.3333, 0.5, 0.2505], ["H", 0.5, 0.8333, 0.2505], ["H", 0.5, 0.3333, 0.2505], ["H", 0.6667, 0.6667, 0.2505], ["H", 0.8333, 0.0, 0.2505], ["H", 0.6667, 0.1667, 0.2505], ["H", 0.8333, 0.5, 0.2505], ["H", 0.0, 0.8333, 0.2505], ["H", 0.0, 0.3333, 0.2505], ["N", 0.4998, 0.2558, 0.8124], ["N", 0.0533, 0.0301, 0.7203], ["N", 0.8276, 0.6987, 0.6193], ["N", 0.1817, 0.8872, 0.9632], ["N", 0.1893, 0.3416, 0.6232], ["Si", 0.3408, 0.3467, 0.9508], ["Si", 0.5454, 0.2393, 0.8481], ["N", 0.706, 0.3225, 0.9614], ["N", 0.4723, 0.0663, 0.8626], ["N", 0.8745, 0.059, 0.6711], ["N", 0.6411, 0.2982, 0.6178], ["Si", 0.007, 0.0299, 0.6862], ["Si", 0.3887, 0.6035, 0.8409], ["N", 0.3426, 0.2012, 0.9659], ["N", 0.8677, 0.715, 0.7288], ["Si", 0.5296, 0.6961, 0.6873], ["N", 0.1884, 0.7258, 0.7673], ["Si", 0.6328, 0.2801, 0.7858], ["Si", 0.9186, 0.6475, 0.8936], ["Si", 0.233, 0.7748, 0.7321], ["N", 0.8216, 0.9314, 0.9137], ["N", 0.5307, 0.6789, 0.916], ["N", 0.9401, 0.4581, 0.6216], ["N", 0.9856, 0.8686, 0.6732], ["N", 0.7346, 0.4688, 0.7774], ["Si", 0.3886, 0.525, 0.9003], ["Si", 0.8202, 0.9657, 0.9492], ["Al", 0.9316, 0.8845, 0.8898], ["Si", 0.6654, 0.6633, 0.6338], ["Si", 0.852, 0.4861, 0.9491], ["N", 0.7523, 0.3148, 0.8525], ["N", 0.2526, 0.6384, 0.851], ["Si", 0.7248, 0.5858, 0.7493], ["Si", 0.2458, 0.5932, 0.761], ["N", 0.5674, 0.9489, 0.92], ["N", 0.8425, 0.4896, 0.9121], ["Si", 0.5665, 0.034, 0.7396], ["N", 0.0418, 0.6339, 0.8724], ["N", 0.6449, 0.9309, 0.8707], ["Si", 0.8393, 0.0236, 0.6363], ["Si", 0.0135, 0.8808, 0.7401], ["Al", 0.9941, 0.838, 0.6362], ["N", 0.3395, 0.4485, 0.817], ["N", 0.2173, 0.6087, 0.7243], ["N", 0.6288, 0.9537, 0.7629], ["N", 0.0122, 0.8036, 0.9164], ["N", 0.415, 0.6461, 0.7692], ["N", 0.6627, 0.8362, 0.6219], ["Si", 0.7344, 0.351, 0.8893], ["N", 0.0006, 0.0248, 0.621], ["Si", 0.118, 0.6855, 0.8389], ["N", 0.5228, 0.3527, 0.6677], ["Si", 0.7979, 0.5672, 0.8082], ["Si", 0.9528, 0.4873, 0.6593], ["Si", 0.5204, 0.6692, 0.9519], ["N", 0.3596, 0.2073, 0.7162], ["N", 0.6303, 0.4564, 0.7234], ["Al", 0.0, 0.0349, 0.7922], ["N", 0.7954, 0.1124, 0.9606], ["N", 0.8239, 0.9932, 0.8112], ["Al", 0.6735, 0.8922, 0.8345], ["N", 0.1248, 0.5227, 0.6661], ["Si", 0.1888, 0.9093, 0.9008], ["Si", 0.7879, 0.287, 0.6315], ["Si", 0.7743, 0.0681, 0.7841], ["N", 0.3514, 0.6512, 0.6225], ["N", 0.3202, 0.0815, 0.9142], ["Si", 0.9605, 0.7348, 0.6969], ["Si", 0.2002, 0.6424, 0.8862], ["Al", 0.8329, 0.1881, 0.6917], ["N", 0.8665, 0.6523, 0.9637], ["Si", 0.5788, 0.0352, 0.886], ["N", 0.046, 0.8947, 0.7758], ["N", 0.6651, 0.5597, 0.8275], ["N", 0.4642, 0.9603, 0.6198], ["Si", 0.8559, 0.2918, 0.8273], ["Si", 0.3307, 0.0556, 0.9504], ["Si", 0.6607, 0.1368, 0.9425], ["Si", 0.6334, 0.5568, 0.863], ["N", 0.9784, 0.634, 0.8126], ["N", 0.6801, 0.1953, 0.9067], ["Al", 0.3902, 0.8389, 0.9372], ["N", 0.026, 0.3444, 0.8263], ["N", 0.3377, 0.1715, 0.6214], ["Si", 0.4792, 0.9576, 0.6903], ["Si", 0.3321, 0.9892, 0.6366], ["Si", 0.6442, 0.857, 0.9032], ["Al", 0.2411, 0.0279, 0.7], ["N", 0.2112, 0.856, 0.8226], ["N", 0.6441, 0.0877, 0.7058], ["N", 0.1143, 0.9447, 0.8721], ["N", 0.358, 0.9963, 0.6718], ["Si", 0.3392, 0.2782, 0.8216], ["Si", 0.9996, 0.822, 0.9521], ["Si", 0.3878, 0.2465, 0.892], ["Si", 0.1741, 0.1787, 0.635], ["N", 0.2666, 0.8013, 0.906], ["Si", 0.4864, 0.8216, 0.6345], ["N", 0.492, 0.5052, 0.9643], ["Si", 0.0332, 0.2785, 0.7473], ["N", 0.5818, 0.3683, 0.8784], ["N", 0.356, 0.6774, 0.9611], ["Si", 0.5752, 0.7642, 0.7531], ["N", 0.6455, 0.657, 0.669], ["N", 0.128, 0.834, 0.7161], ["N", 0.5343, 0.4978, 0.6178], ["N", 0.3623, 0.3603, 0.9142], ["N", 0.7936, 0.6854, 0.879], ["N", 0.1721, 0.1906, 0.805], ["N", 0.806, 0.144, 0.6182], ["N", 0.4765, 0.027, 0.9613], ["Si", 0.1699, 0.4823, 0.6988], ["Al", 0.522, 0.6059, 0.7967], ["Si", 0.1121, 0.7908, 0.7918], ["N", 0.9681, 0.961, 0.9637], ["N", 0.1415, 0.4107, 0.7703], ["N", 0.4909, 0.8225, 0.6701], ["N", 0.0237, 0.3162, 0.7126], ["N", 0.0137, 0.5028, 0.9608], ["N", 0.2271, 0.5238, 0.9065], ["N", 0.6687, 0.6817, 0.7694], ["Al", 0.6791, 0.5081, 0.685], ["N", 0.9322, 0.1282, 0.7649], ["Al", 0.1717, 0.4995, 0.9451], ["N", 0.3303, 0.4901, 0.6803], ["Si", 0.517, 0.3374, 0.6332], ["N", 0.6667, 0.8192, 0.965], ["Si", 0.2507, 0.5009, 0.646], ["Al", 0.273, 0.0044, 0.8483], ["N", 0.8872, 0.5795, 0.678], ["N", 0.1898, 0.3512, 0.9621], ["Si", 0.5208, 0.2799, 0.7298], ["N", 0.7418, 0.2094, 0.7986], ["N", 0.5778, 0.752, 0.7187], ["N", 0.4637, 0.5477, 0.8677], ["N", 0.5263, 0.7324, 0.823], ["Al", 0.355, 0.3189, 0.6861], ["N", 0.1674, 0.8679, 0.6214], ["N", 0.8233, 0.3103, 0.6659], ["N", 0.1796, 0.1601, 0.6704], ["N", 0.5647, 0.1888, 0.7541], ["N", 0.4013, 0.9147, 0.7243], ["Si", 0.1527, 0.3451, 0.805], ["N", 0.3426, 0.2113, 0.8553]]}, "definitions": "The barrier for holes is the channel's valence edge less the insulator's, and that for electrons is the insulator's conduction edge less the channel's. By our own rule, the glass's valence edge passes over one filled level for every 20 anions, which in oxides usually puts it 0.2 to 0.7 eV under the highest, and with nitrogen can put it further. Its conduction edge passes over up to as many empty levels that are spread over fewer than ten atoms.", "run_times": ["r²SCAN and HSE06 on the channel's crystal (8 atoms): 8 s on 16 vCPUs (Intel Xeon).", "melt, quench and vibrations of the glass with PET-MAD, 6 runs (136 atoms): 3,605 to 3,691 s each on 4 vCPUs (AMD EPYC).", "r²SCAN relaxation of the glass in the DFT code, 5 runs (136 atoms): 85 to 642 s each on 16 vCPUs (AMD EPYC, Intel Xeon).", "levels of the glass in the DFT code, once with HSE06 and twice with dielectric-dependent PBE0, 5 runs (136 atoms): 170 to 253 s each on 16 vCPUs (AMD EPYC).", "r²SCAN relaxation of the glass in the DFT code, with no result: 170 s on 16 vCPUs (AMD EPYC).", "melt and quench of the insulator on the channel with PET-MAD, 10 runs (312 atoms): 1,284 to 2,610 s each on 16 vCPUs (AMD EPYC).", "r²SCAN relaxation of the stack in the DFT code, 10 runs (408 atoms): 209 to 476 s each on 16 vCPUs (AMD EPYC, Intel Xeon)."]}